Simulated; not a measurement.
{"formula": "CuGaOS", "space_group": "P2_1/c", "property": "lattice thermal conductivity", "of": {"temperature_K": 300}, "method": {"name": "harmonic phonons by finite displacements in r²SCAN", "program": "Our DFT code for the forces and phonopy 4.13 for the interpolation, with our own scripts for the force constants and sums", "known_error": "In our tests of r²SCAN, 11 of 136 crystals with a measured structure had an imaginary mode, and in 7 crystals whose lowest mode was at 20i to 73i cm⁻¹, VASP's lay within 9 cm⁻¹ of it."}, "notes": ["Wavevectors q are in the reciprocal axes of the conventional cell.", "The remaining notes are on the crystal's structure and ground state.", "r²SCAN puts Cu's and Ag's filled d levels too high, so such a compound's gap is typically 0.6 to 1.1 eV too narrow, and can close."], "structure": {"cell": {"a": 8.685, "b": 5.255, "c": 5.884, "beta": 86.36}, "sites": [["Cu", "4e", 0.0231, 0.2452, 0.4938], ["Ga", "4e", 0.3911, 0.0846, 0.6725], ["O", "4e", 0.468, 0.1907, 0.3785], ["S", "4e", 0.1461, 0.5139, 0.2384]], "relaxed_in": "r²SCAN", "starting_structure": "a calculated one from the Open Quantum Materials Database"}, "values": {"conductivity_W_per_m_K": null}, "ground_state": {"method": "r²SCAN", "program": "our DFT code", "energy_above_hull_meV_per_atom": 90, "magnetic_order": "none"}, "notes_on_the_results": {"notes": ["No conductivity was calculated, since the Boltzmann equation needs every phonon to be real.", "There are imaginary modes at 2 of the 8 wavevectors that were calculated. The lowest calculated mode is 27i cm⁻¹ at q = (1/2, 0, 0). It has 70% of its kinetic energy on Cu and 30% on S. So the crystal would distort at 0 K, unless zero-point motion prevents it. Heat can make such a structure stable, which harmonic phonons can't show."]}, "run_times": {"this_property": ["Our DFT code, r²SCAN single point, 109 runs: from 14 s (16 atoms, 192 k-points) to 1.9 min (32 atoms, 96 k-points) on 16 vCPUs, summing to 99 min.", "Our DFT code, r²SCAN DFPT permittivity and Born charges with their ground state (16 atoms, 150 k-points, further k-points of its own for the field's response): 2.3 min on 16 vCPUs (AMD EPYC).", "phonopy, phonon spectrum and thermal properties from given force constants (16 atoms): 10 s on 4 vCPUs (Intel Xeon).", "phonopy, phonon density of states from given force constants (16 atoms): 3 s on 4 vCPUs (Intel Xeon).", "Together these used 27 vCPU-hours."]}}